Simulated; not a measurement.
{"film": "amorphous Sn–Zn oxide (Sn:Zn = 1:1)", "defect": "one H in an oxygen vacancy", "series": "Single H atoms in oxygen vacancies in amorphous Sn–Zn oxide (Sn:Zn = 1:1), from site to site", "method": "Plane-wave PAW DFT in our DFT code, at the one k-point (¼, ¼, ¼) and at the film's own fixed lattice. r²SCAN found the structures, with the middle of a smooth cutoff at 330 eV in the searches and then at 540 eV. HSE06, DD-PBE0 and HISS are single points at those structures, at 510 eV. DD-PBE0 has 1/ε∞ = 0.263 of exact exchange, by the film's calculated ε∞, and HISS is a double range-separated hybrid. An even number of electrons was relaxed without spin, and then tested for a lower magnetic state in r²SCAN, but in the hybrids only at saddles with a narrow gap. \"HSE06, relaxed\" is no single point, but has each structure converged again in HSE06. At each charge DFT relaxed starting structures about the site, and for a full shell that stayed there a learned potential proposed more. The lowest form at the site was taken, which needn't be the lowest in the cell. Where hops were searched, it then settled, step by step, into any lower minimum that it reaches with its electrons kept, either over less than 0.2 eV or, if that minimum is no hop away, by a way no higher than its lowest hop. Values are for the settled form unless they say otherwise. Only forms with the H on metal were searched, and a hydroxyl beside trapped electrons may lie lower, as one did by 1.1 eV in r²SCAN in a cell of amorphous SnO₂. Further electrons count as the defect's if a metal within 4.2 Å of the H has a good share of them, so their trap may be a new bond beside it. Some starts at −1 moved metals, an O or the H by 1 to 3 Å to make room for one, and how fast such a form arises is unknown. The learned potential followed up only the first round of those starts, and only where that gave a new or lower form. A formation energy has the Fermi level at the conduction edge, counts O from ½O₂ and H from ½H₂ at rest, and has Kumagai and Oba's correction for a charge's images. A level (q/q′) is the Fermi level at which those charges tie. Levels are counted from the same method's conduction edge in the perfect cell, with its atoms at rest, so a negative one is in the gap and a positive one in the band. That edge is at Γ, from a 2×2×2 mesh. Electrons that spread over more than a quarter of the atoms are the band's, and give no value. Atoms' shares and charges, lengths and harmonic wavenumbers are r²SCAN's. A free energy adds the ideal gas and three modes for each atom that comes or goes, and no other change in the film's vibrations or edges. To see whether the glass itself had relaxed, each full shell's form was undone, with any missing O put back in the best of up to 25 holes. A form one hop away wasn't, and may include such a gain. It's the end of one of the lowest few hops, and others may end lower. A metal counts as bonded to O and to H within 2.6 and 2.35 Å for Sn and 2.5 and 2.25 Å for Zn. A bond to O is broken or made if it passes that by 0.15 Å on both sides. Coordinates are in Å from the O, the vacant site, the H or the middle of two H.", "film's_making": "The film is modelled by 6 cubic and periodic cells of 155 atoms, with no surface and no hydrogen of their own. They're fully oxidised (Sn at +4, Zn at +2), so no cation dopes them, and they have no carriers. A learned potential cooled each from a melt, at 30 K/ps from 1,900 to 700 K, at no pressure. Its cations began mixed at random, and cells so small can't show whether they would separate. r²SCAN relaxed the cells to zero pressure, though a cube keeps a shear stress, mostly of 1 to 2 GPa, and aged them: it put a vacancy (neutral, and +2) or a proton at each O, or a hydride beside each metal atom, relaxed, undid that and relaxed again, and kept forms that were over 0.04 eV lower with no O–O or metal–metal bond. A wider search can still find lower ones. A sputtered or ALD film isn't made so, and its structure may differ.", "known_errors": "A random sample of defects was repeated, across some tens of amorphous oxides of In or Sn with various other cations. At the same structures, 34 r²SCAN levels differed in VASP by 0.03 eV, and 70 formation energies by 0.05 (root mean squares; 2 and 4% of the gap). From each method's conduction edge, 136 levels lay on average 0.53 eV higher in r²SCAN than in the RPA with G₀W₀'s edge, and 0.38 higher in HSE06 (20 and 14% of G₀W₀'s gap). DD-PBE0's and HISS's differed from the RPA's by 2 and 4% of it (root mean squares), though their gaps are 19 and 23% wider. None of those was a one-electron level, or that of a hydroxyl's own search. The following tests are of the same methods in amorphous In–Ga–Zn oxides, and not in this film. At 34 sites r²SCAN's search was repeated with twice the effort and another seed. Of their 60 forms, 49 kept their energy within 0.05 eV. Seven came out lower, by up to 0.4 eV (about 30% of r²SCAN's gap), and four higher, by up to 0.75. Forms in five compositions were relaxed again in cells eight times as large, in r²SCAN at the lower cutoff and with no new search. Some bare vacancies then gave their electrons to the band, and fell by 0.4 to 1.5 eV (30% of r²SCAN's gap or more), so the small cell can hold forms that a film wouldn't. They were all three neutral ones whose filled level lay within 0.3 eV of the conduction edge, three of 13 from there to 0.7, and seven of nine at +1 within 0.6, but none of 13 deeper forms. With electrons kept at the defect, 39 levels moved by 0.05 eV (root mean square; 4% of that gap), and 81 formation energies by 0.06, but 20 others, in which more than five atoms move over 0.5 Å, by 0.18 (15%). Those tests were made before starts that rearrange the film were added at −1. With about twice the starts, that form's energy then stayed within 0.05 eV at 11 of 16 sites, fell at two, by up to 0.7 eV (about half of r²SCAN's gap), and rose at three, by up to 0.5. In cells eight times as large, 20 forms with two electrons trapped beside one H were relaxed again too. Five of the nine whose filled level lay over r²SCAN's conduction edge or within 0.3 eV of it gave them to the band, but none of 11 deeper ones. With their electrons kept, their levels moved by 0.05 eV (root mean square; 3% of r²SCAN's gap).", "lab_check": "Nothing that this method gives for defects in this film has been checked against measurements. Against six measured amorphous oxides with Sn or Mg, HSE06's gaps were on average 31% too narrow, and HISS's and DD-PBE0's 12 and 15% off (root mean squares). What follows is of the same method in oxides of In, Ga and Zn alone. We found no measured thermodynamic level or formation energy of this defect in an amorphous film, so those and their trends with composition are unchecked. In crystalline ZnO, r²SCAN makes H on an O site a shallow donor, as is observed. Five of hydrogen's harmonic wavenumbers in crystalline ZnO and In₂O₃ were 5.3% from measured ones in r²SCAN (root mean square, with the stretches' anharmonicity taken out), which just misses our bar of 5%. This defect's two were 8% low and 5% high. HSE06's gap of amorphous InGaZnO₄ is 21% under measured ones, and DD-PBE0's and HISS's are 8 to 9% over.", "cell": {"atoms": "Sn31 Zn31 O93", "side_Å": 12.42, "film's_density_g/cm³": 6.2}, "site": "cell 4, site 140 (Sn2Zn), an O that was chosen at random, apart from its cell's others", "that_O_in_the_perfect_film": {"its_metals_(and_how_many_O_each_has)": "Sn at 1.94 Å (5 O), Sn at 2.08 Å (6 O), Zn at 2.18 Å (5 O)", "Bader_charge_e": -1.28, "electron's_potential_energy_over_the_mean_at_O_eV": 0.14, "atoms_within_3.5_Å_xyz": "O 0.00 0.00 0.00; Sn -0.69 -0.77 -1.65; Sn -0.70 1.10 1.63; Zn 1.88 1.09 -0.18; O 1.39 1.09 1.73; O -1.79 2.21 0.18; O 0.48 -2.51 -1.44; O -1.75 0.79 -2.32; O 1.20 2.24 -1.84; O 2.14 -2.19 0.73; Sn 1.73 -0.77 2.52; O -0.20 -0.43 3.13; O 2.68 -0.12 -1.68; O -3.08 -0.73 -0.38; O -2.37 0.15 2.13; O 0.50 -0.32 -3.21; O -1.33 -2.65 1.69"}, "cell's_gap_eV": {"r²SCAN": 1.23, "HSE06": 2.33, "DD-PBE0": 3.16, "HISS": 3.25, "HSE06, relaxed": 2.43}, "calculated_static_permittivity_in_the_correction": 13.5, "charges": [{"charge": "+1", "starting_structures": "28", "hydrogen_is": "H on metal", "hydrogen": [{"nearest_O_Å": 2.273, "its_metals": "Sn at 1.69 Å (4 O)", "Bader_charge_e": -0.32}], "from_the_chosen_site_Å": 0.56, "film's_change": {"furthest_move": "O by 0.67 Å", "move_over_0.5_Å": "1 O"}, "atoms_within_3.5_Å_xyz": "H 0.00 0.00 0.00; Sn -0.25 -0.40 -1.62; O 1.48 1.12 1.31; Sn -0.43 1.56 1.83; O 0.93 -2.16 -1.44; O -1.38 2.50 0.24; O -1.39 1.14 -2.24; O -2.84 -0.38 -0.31; O -0.95 -2.22 1.75; O -2.02 0.49 2.16; Zn 2.72 1.45 -0.14; O 2.50 -1.83 0.79; O 0.16 0.03 3.23; O 0.91 0.08 -3.17; Sn 2.06 -0.45 2.55; O -1.47 -1.82 -2.41; Zn 0.81 -2.97 1.35; Sn -2.93 1.52 -1.05", "H's_wavenumbers_cm⁻¹": [1978, 681, 436], "formation_energy_eV": {"r²SCAN": 2.27, "HSE06": 2.24, "DD-PBE0": 2.6, "HISS": 2.77, "HSE06, relaxed": 2.28}, "of_which_the_images'_correction_in_r²SCAN_eV": 0.11, "a_lower_form_one_hop_away": {"hop": "from H on metal to a hydroxyl", "barrier_in_r²SCAN_eV": 0.59, "formation_energy_eV": {"r²SCAN": 1.68, "HSE06": 1.6, "DD-PBE0": 1.98, "HISS": 2.34, "HSE06, relaxed": 1.64}}, "to_add_for_a_free_energy_eV": {"for its O, against 0.2 bar of O₂": {"100 °C": -0.38}, "for its H, against 0.05 bar of H₂": {"100 °C": 0.3}, "note": "Those two gases can't be in equilibrium together. In H₂, water sets a far lower potential for O, which wasn't calculated."}}, {"charge": "0", "starting_structures": "12, of which 8 gave electrons to the conduction band", "hydrogen_is": "H on metal", "hydrogen": [{"nearest_O_Å": 2.351, "its_metals": "Zn at 1.80 Å (3 O), Sn at 1.84 Å (5 O)", "Bader_charge_e": -0.4}], "trapped_electrons": {"of_the_highest_filled_level": "Sn with 4 O has 33% (and gains 0.63 e)"}, "from_the_chosen_site_Å": 2.06, "film's_change": {"furthest_move": "O by 0.96 Å", "move_over_0.5_Å": "3 O", "bonds_broken": "1 Sn–O and 1 Zn–O", "bonds_made": "2 Sn–O and 1 Zn–O"}, "trapped_electrons'_Kohn–Sham_level_eV": {"r²SCAN": -0.71, "HSE06": -1.39, "DD-PBE0": -2.17, "HISS": -2.11, "HSE06, relaxed": -1.37}, "formation_energy_eV": {"r²SCAN": 4.1, "HSE06": 3.95, "DD-PBE0": 3.96, "HISS": 4.15, "HSE06, relaxed": 3.93}}, {"charge": "−1", "starting_structures": "122, of which 70 gave electrons to the conduction band, 12 were passed over, as undoing such a form left the glass itself lower, 12 trapped their charge elsewhere in the film and 3 went to another place or bonding", "hydrogen_is": "H on metal", "hydrogen": [{"nearest_O_Å": 2.256, "its_metals": "Sn at 1.69 Å (4 O)", "Bader_charge_e": -0.33}], "trapped_electrons": {"of_the_highest_filled_level": "Sn with 5 O has 25% (and gains 0.82 e)"}, "from_the_chosen_site_Å": 0.47, "film's_change": {"furthest_move": "Zn by 1.02 Å", "move_over_0.5_Å": "2 Zn and 3 O", "bonds_broken": "1 Sn–O and 4 Zn–O", "bonds_made": "1 Sn–O and 4 Zn–O"}, "atoms_within_3.5_Å_xyz": "H 0.00 0.00 0.00; Sn -0.25 -0.54 -1.58; O 1.50 1.00 1.36; Sn -0.42 1.51 1.76; O 0.70 -2.41 -1.14; O -1.39 2.42 0.18; O -1.36 1.01 -2.26; O -2.00 0.39 2.06; O -2.86 -0.50 -0.41; O -0.95 -2.29 1.70; Zn 0.70 -2.96 0.87; O 1.03 -0.14 -3.05; O 2.25 -1.91 1.30; O 0.04 0.14 3.33; Sn 1.84 -0.57 2.72; Zn 3.20 1.12 0.18; Sn -2.94 1.41 -1.12; O -1.49 -1.88 -2.50", "H's_wavenumbers_cm⁻¹": [1980, 695, 423], "trapped_electrons'_Kohn–Sham_level_eV": {"r²SCAN": 0.38, "HSE06": 0.03, "DD-PBE0": -0.66, "HISS": -0.26, "HSE06, relaxed": -0.38}, "formation_energy_eV": {"r²SCAN": 3.95, "HSE06": 3.65, "DD-PBE0": 3.35, "HISS": 3.81, "HSE06, relaxed": 3.52}, "of_which_the_images'_correction_in_r²SCAN_eV": 0.07, "to_add_for_a_free_energy_eV": {"for its O, against 0.2 bar of O₂": {"100 °C": -0.38}, "for its H, against 0.05 bar of H₂": {"100 °C": 0.3}, "note": "Those two gases can't be in equilibrium together. In H₂, water sets a far lower potential for O, which wasn't calculated."}}], "level_(+1/−1)_from_the_conduction_edge_eV": {"r²SCAN": 0.84, "HSE06": 0.7, "DD-PBE0": 0.38, "HISS": 0.52, "HSE06, relaxed": 0.62}, "that_level_with_the_lower_forms_one_hop_away_eV": {"r²SCAN": 1.13, "HSE06": 1.02, "DD-PBE0": 0.68, "HISS": 0.73, "HSE06, relaxed": 0.94}, "stable_charge_at_the_conduction_edge,_before_any_hop": {"r²SCAN": "+1", "HSE06": "+1", "DD-PBE0": "+1", "HISS": "+1", "HSE06, relaxed": "+1"}, "those_methods_agree_on_it": true, "formation_energy_of_this_site's_vacancy_with_no_H,_before_any_settling_elsewhere,_by_charge_eV": {"+2": {"r²SCAN": 2.59, "HSE06": 2.67, "DD-PBE0": 3.4, "HISS": 3.56, "HSE06, relaxed": 2.78}, "0": {"r²SCAN": 2.38, "HSE06": 2.23, "DD-PBE0": 2.26, "HISS": 2.7, "HSE06, relaxed": 2.23}}, "energy_of_filling_it_from_H₂,_for_each_H,_with_electrons_at_the_conduction_edge_eV": {"from charge 0 to +1": {"r²SCAN": -0.11, "HSE06": 0.01, "DD-PBE0": 0.34, "HISS": 0.07, "HSE06, relaxed": 0.05}, "from charge +2 to +1": {"r²SCAN": -0.33, "HSE06": -0.43, "DD-PBE0": -0.8, "HISS": -0.79, "HSE06, relaxed": -0.5}}, "notes": ["At charge −1, in r²SCAN, HSE06 and HISS, the highest filled level lies over the conduction edge or within 0.3 eV of it, so in a larger cell the band may take its electrons.", "At charge −1, a start whose charge was trapped further off, and so doesn't count as this defect's, lay 0.5 eV lower in the search.", "At charge −1, a start in which the vacancy or its H went to another place or bonding lay 0.2 eV lower in the search."], "note_on_the_runs": "A run of rough relaxations has up to four, with the time of all and the steps of the longest.", "run_times": ["rough r²SCAN relaxations of a search, in our DFT code, 78 runs (155 atoms): 82 to 3,412 s each on 4 vCPUs (AMD EPYC, AMD EPYC 9755, Intel Xeon).", "relaxations with a learned potential, and not DFT, 2 runs (155 atoms): 7 s each on one shared H100.", "r²SCAN relaxation and single point, in our DFT code, 6 runs (155 atoms): 166 to 706 s each on 8 vCPUs (AMD EPYC, AMD EPYC 9755, Intel Xeon).", "single points in HSE06, DD-PBE0, HISS, with the search for lower states, in our DFT code, 3 runs (155 atoms): 668 to 8,608 s each on 16 vCPUs (AMD EPYC, Intel Xeon).", "HSE06 relaxation and single point, in our DFT code, 3 runs (155 atoms): 328 to 4,572 s each on 16 vCPUs (AMD EPYC, Intel Xeon).", "r²SCAN force constants by finite differences, in our DFT code, 3 runs (155 atoms): 238 to 345 s each on 8 vCPUs (AMD EPYC 9755, Intel Xeon).", "single points in HSE06, DD-PBE0, HISS, with the search for lower states, in our DFT code, 3 runs (155 atoms): 38 to 127 s each on one H100.", "HSE06 relaxation and single point, in our DFT code, 3 runs (155 atoms): 20 to 66 s each on one H100.", "the molecule O₂ in each method, in our DFT code (2 atoms): 215 s on 8 vCPUs (AMD EPYC).", "the molecule H₂ in each method, in our DFT code (2 atoms): 148 s on 8 vCPUs (AMD EPYC).", "single points in r²SCAN, HSE06, DD-PBE0, HISS, with the search for lower states, in our DFT code (155 atoms): 147 s on one H100.", "single points in HSE06, with the search for lower states, in our DFT code (155 atoms): 39 s on one H100."]}